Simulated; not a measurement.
{"formula": "Pt5Se4", "space_group": "P2_1/c", "property": "vacancy", "of": {"defect": "Pt vacancy", "site": ["Pt", "4e", 0.2232, 0.1616, 0.673], "charge": 0}, "method": {"name": "r²SCAN supercell, relaxed in a fixed cell", "program": "dft", "known_error": "In 25 pure metals the vacancy's energy was 0.3 eV from the measured one on average and up to 1.1 eV off; no alloy or metallic compound was checked, and of magnetic compounds only two oxides, whose O vacancies were 0.3 and 0.9 eV too high."}, "notes": ["It is in a supercell of 72 atoms that repeats every 11.4 Å.", "In the compound the chemical potential of Pt is at most its element's, and wherever it is lower, the vacancy costs less by as much.", "An element's sites are numbered in the order in which the structure lists them.", "The values leave out spin–orbit coupling."], "values": {"formation_energy_with_its_atom_put_in_its_element_eV": 1.67, "the_same_with_no_atom_moved_eV": 1.84, "element_as": "fcc Pt (space group Fm-3m)", "change_of_net_moment_muB": 0.0}, "structure": {"cell": {"a": 6.622, "b": 4.648, "c": 11.21, "beta": 101.6}, "sites": [["Pt", "2a", 0, 0, 0], ["Pt", "4e", 0.2232, 0.1616, 0.673], ["Pt", "4e", 0.3315, 0.6684, 0.0023], ["Se", "4e", 0.0887, 0.135, 0.3622], ["Se", "4e", 0.4861, 0.5399, 0.3559]], "relaxed_in": "r²SCAN", "starting_structure": "a measured one from the Crystallography Open Database"}, "ground_state": {"method": "r²SCAN", "program": "dft", "energy_above_hull_meV_per_atom": 0, "magnetic_order": "none"}, "notes_on_the_results": {"notes": ["Of the sites that DFT relaxed, the cheapest is Pt2.", "Relaxing moves the nearest atoms: 4 Se by 0.01 to 0.14 Å inwards; 2 Pt by 0.01 Å outwards on average.", "A learned potential (PET-OMat) gave DFT its first guesses, and found no other low minimum by pushing the atoms around this vacancy. Also relaxed: Pt3, 0.29 eV higher (its largest move is Pt's 0.10 Å); Pt1, 0.30 eV higher (its largest move is Pt's 0.10 Å). That comparison is only on the relaxation's coarser k-points."]}, "run_times": {"this_property": ["The learned potential PET-OMat, relaxations of a supercell with a vacancy (71 atoms, 3 defect positions): 74 s on 16 vCPUs (Intel Xeon).", "r²SCAN relaxation in a fixed cell, 5 runs (16 k-points): from 97 s (71 atoms, 6 steps) to 5.7 min (71 atoms, 11 steps) on 16 vCPUs (AMD EPYC), summing to 16 min.", "r²SCAN single point, 14 runs: from 16 s (18 atoms, 64 k-points) to 8.9 min (71 atoms, 5×5×5 k-mesh) on 16 vCPUs, summing to 42 min.", "Together these used 16 vCPU-hours.", "Its runs, timed or not, include those on the perfect crystal, but not any shared ones behind its element's energy."]}}